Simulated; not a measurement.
{"formula": "Sc4PNS2", "space_group": "P2/m", "property": "plasma frequency and Fermi velocity", "method": {"name": "r²SCAN", "program": "The DFT code and BoltzTraP2 26.3.1", "known_error": "In our tests on 28 metals, its plasma frequencies missed the measured ones by 13% in the median and were mostly too high, most of all in the magnets Fe and FeSn, at 1.7 and 2.6 times the measured."}, "notes": ["BoltzTraP2 interpolated the bands from 1162 irreducible k-points. The sums over the Fermi surface are at 300 K, without spin–orbit coupling. The plasma frequency is Drude's, unscreened. All electrons are taken to have one mean free path λ, which isn't calculated. Correlations that make electrons heavier are left out."], "structure": {"cell": {"a": 6.204, "b": 3.555, "c": 6.282, "beta": 108.99}, "sites": [["Sc", "2m", 0.2815, 0, 0.7857], ["Sc", "2n", 0.2676, 0.5, 0.2231], ["P", "1a", 0, 0, 0], ["N", "1e", 0.5, 0.5, 0], ["S", "1f", 0, 0.5, 0.5], ["S", "1g", 0.5, 0, 0.5]], "relaxed_in": "r²SCAN", "starting_structure": "a calculated one from the Alexandria database"}, "values": {"plasma_frequency_eV": 3.75, "rms_fermi_velocity_1e5_m_per_s": 5.11, "resistivity_times_mean_free_path_1e-16_ohm_m2": 18.7, "lowest_plasma_frequency_eV": 3.39, "highest_plasma_frequency_eV": 4.03, "resistivity_times_mean_free_path_along_best_axis_1e-16_ohm_m2": 16.5, "resistivity_times_mean_free_path_along_worst_axis_1e-16_ohm_m2": 22.0}, "ground_state": {"method": "r²SCAN", "program": "dft", "energy_above_hull_meV_per_atom": 107, "magnetic_order": "none"}, "notes_on_the_results": {"notes": ["The plasma frequency is 4.03 eV at 5° from a, 3.81 along b and 3.39 at 5° from the normal to the ab plane, with a root mean square of 3.75. On their own k-mesh, these sums have 0.34 states per eV and atom at the Fermi level.", "The resistivity times λ is 16.5 × 10⁻¹⁶ Ω m² at 8° from a, 18.3 along b and 22.0 at 8° from the normal to the ab plane, with a harmonic mean of 18.7."]}, "run_times": {"this_property": ["r²SCAN single point with band energies, 5 runs (8 atoms, 336 k-points): from 7 s to 26 s (both of those: bands at 320 k-points) on 16 vCPUs, summing to 71 s.", "BoltzTraP2, band interpolation and Boltzmann transport, 3 runs (8 atoms, 3 bands): from 3 s (168 irreducible k-points) to 6 s (1,162 irreducible k-points) on 4 vCPUs (Intel Xeon), summing to 12 s.", "Together these used 20 vCPU-minutes."]}}